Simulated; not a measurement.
{"material": "amorphous Si₀.₇Al₀.₃N₁.₂₃ on GaN", "family": "amorphous insulators on GaN and silicon carbide", "design": {"channel": "GaN", "host": "Si", "guest": "Al", "share": 0.3, "nitrogen": 1}, "what": "one cell of amorphous Si₀.₇Al₀.₃N₁.₂₃", "formula": "Al18N74Si42", "method": "Quenched from the melt with the learned potential PET-MAD, which also gave the vibrations, and relaxed with its cell in r²SCAN (our DFT code). The gap with vibrations is from one snapshot, so its difference from the gap at rest is noisy. A gap is at Γ. It passes over one filled level for every 20 anions, and up to as many empty ones that are spread over fewer than ten atoms. The optical permittivity is from r²SCAN in VASP.", "check_against_measurements": {"summary": "Barriers for holes were compared with 18 photoemission values from three groups, mostly of simple oxides on GaN. A change of insulator within one group's values was 0.63 eV off, against 1.03 eV for predicting no change, but among the metal oxides alone it was hardly better than predicting no change. Barriers for electrons failed the same check (1.6 eV off, no better than no change), and oxynitrides, the interface's own dipole and the other properties are unchecked.", "properties": {"barrier for holes": {"bar": "missed, with an error in a change of 0.63 eV, where 0.5 was allowed and predicting no change gives 1.03", "least_change_taken_as_resolved": "0.65 eV"}}, "failed": {"barrier for electrons": "an error in a change of 1.63 eV, against a bar of 0.50 and 1.60 for predicting no change"}}, "known_limit": "Against 12 measured cases on GaN and SiC, ten of this method's conduction edges were within about 0.8 eV, as often high as low. MgO's was about 3 eV too low, and that of an oxide of Al and Ti 1.5 eV too high. So a change in the barrier for electrons between insulators was no better than predicting none.", "caveats": ["By our own rule, a cell is partly crystallised if its cations' strongest Bragg peak is over half a perfect crystal's. Glassy ones have 0.15 to 0.4 of it, and some lie between.", "The hybrid's gaps of these glasses can miss those of real films by about 2 eV either way. Silica's is 9.9 eV against a measured 8.9 (Afanas'ev and Stesmans, 2000), and MgO's barriers on GaN are 2.3 eV for holes and 0.1 for electrons, against a measured 1.2 and 2.8 (Supardan and colleagues, 2019)."], "quench_ps": 13.8, "partly_crystallised": false, "density_g_cm3": 2.906, "optical_permittivity_zz": 4.07, "gap_ev": {"r2scan": 3.108, "hse06": 3.936, "dielectric_dependent_pbe0": 4.649, "dielectric_dependent_pbe0_with_vibrations": 4.623}, "cations": {"Al": {"anions_around": 4.056, "median_bond_angstrom": 1.917}, "Si": {"anions_around": 4.0, "median_bond_angstrom": 1.735}}, "largest_force_left_ev_angstrom": 0.025, "structure_from_learned_potential": {"lattice_angstrom": [[11.577, 0.0, 0.0], [0.0, 11.577, 0.0], [0.0, 0.0, 11.577]], "sites_fractional": [["N", 0.8057, 0.4771, 0.2796], ["N", 0.9091, 0.0912, 0.0376], ["N", 0.2958, 0.1279, 0.4269], ["Si", 0.8851, 0.4648, 0.1522], ["N", 0.6529, 0.9069, 0.5142], ["Si", 0.8183, 0.6803, 0.4474], ["Al", 0.8684, 0.0787, 0.6517], ["Si", 0.4635, 0.2965, 0.9253], ["N", 0.8718, 0.2179, 0.5876], ["N", 0.5213, 0.2548, 0.3532], ["N", 0.1545, 0.044, 0.1757], ["Al", 0.6455, 0.9078, 0.0015], ["Si", 0.0283, 0.3543, 0.05], ["N", 0.0709, 0.4382, 0.9341], ["Al", 0.88, 0.668, 0.9486], ["Si", 0.6716, 0.7915, 0.6111], ["N", 0.5535, 0.7961, 0.7107], ["Al", 0.3561, 0.784, 0.9225], ["N", 0.3563, 0.366, 0.4384], ["Si", 0.3648, 0.2341, 0.3594], ["Al", 0.9617, 0.9064, 0.4156], ["N", 0.8623, 0.8414, 0.9239], ["N", 0.8172, 0.5787, 0.0803], ["N", 0.3277, 0.2301, 0.2139], ["N", 0.5765, 0.028, 0.3353], ["Al", 0.1758, 0.4296, 0.7706], ["N", 0.9459, 0.1599, 0.2478], ["N", 0.6873, 0.6611, 0.5338], ["Si", 0.0953, 0.5496, 0.0386], ["N", 0.6479, 0.9575, 0.8494], ["N", 0.5525, 0.5228, 0.3854], ["N", 0.1186, 0.0398, 0.7894], ["Al", 0.949, 0.4057, 0.8167], ["Si", 0.1439, 0.7343, 0.794], ["Si", 0.7483, 0.3018, 0.6154], ["N", 0.3997, 0.7445, 0.0686], ["N", 0.3076, 0.1141, 0.0099], ["N", 0.2936, 0.6924, 0.5543], ["Si", 0.627, 0.1726, 0.0544], ["Si", 0.8454, 0.195, 0.1449], ["Si", 0.8588, 0.4473, 0.423], ["Si", 0.7411, 0.846, 0.242], ["Si", 0.096, 0.1868, 0.7866], ["N", 0.6349, 0.222, 0.6846], ["N", 0.6246, 0.5885, 0.7745], ["Al", 0.3074, 0.5499, 0.9301], ["Si", 0.2951, 0.6894, 0.1547], ["N", 0.489, 0.0218, 0.6552], ["N", 0.5942, 0.6128, 0.1662], ["N", 0.1155, 0.2382, 0.0634], ["N", 0.8197, 0.936, 0.3342], ["N", 0.7743, 0.7099, 0.2994], ["Si", 0.9309, 0.8235, 0.631], ["N", 0.1956, 0.5941, 0.8077], ["Si", 0.101, 0.029, 0.6414], ["N", 0.8929, 0.5688, 0.8124], ["Al", 0.972, 0.579, 0.6547], ["Si", 0.8885, 0.9275, 0.0449], ["Si", 0.5593, 0.6997, 0.8315], ["Si", 0.0452, 0.1312, 0.1407], ["N", 0.0287, 0.6711, 0.9982], ["N", 0.4143, 0.6429, 0.8403], ["Si", 0.4966, 0.1622, 0.6981], ["N", 0.544, 0.0359, 0.0604], ["N", 0.2385, 0.5804, 0.0672], ["N", 0.7331, 0.4089, 0.5096], ["Si", 0.4331, 0.0599, 0.9509], ["N", 0.7415, 0.1442, 0.415], ["N", 0.1205, 0.1833, 0.6176], ["N", 0.779, 0.3669, 0.7548], ["Si", 0.8643, 0.1482, 0.8987], ["Si", 0.6255, 0.5187, 0.5163], ["N", 0.363, 0.9858, 0.2324], ["N", 0.0299, 0.735, 0.6969], ["Si", 0.2703, 0.1414, 0.5701], ["Si", 0.6682, 0.2879, 0.8181], ["N", 0.0397, 0.4276, 0.678], ["Si", 0.5425, 0.7333, 0.0976], ["N", 0.2584, 0.8189, 0.7316], ["Si", 0.1148, 0.9052, 0.2175], ["N", 0.9739, 0.972, 0.5891], ["Si", 0.7861, 0.9118, 0.8174], ["N", 0.0087, 0.8839, 0.1127], ["Al", 0.2369, 0.9448, 0.8319], ["Si", 0.3925, 0.3761, 0.5852], ["Al", 0.5035, 0.4895, 0.7508], ["N", 0.7194, 0.2024, 0.9338], ["N", 0.2046, 0.2704, 0.8298], ["N", 0.9037, 0.5677, 0.4953], ["N", 0.406, 0.9356, 0.8711], ["Si", 0.4817, 0.3968, 0.361], ["N", 0.9011, 0.7884, 0.4945], ["N", 0.4675, 0.1651, 0.8507], ["N", 0.9605, 0.3431, 0.4236], ["N", 0.8837, 0.326, 0.0837], ["Al", 0.3111, 0.6179, 0.6941], ["Si", 0.4899, 0.5701, 0.2577], ["N", 0.4397, 0.4362, 0.2225], ["Al", 0.8883, 0.2071, 0.396], ["Si", 0.7398, 0.5979, 0.2066], ["N", 0.5217, 0.4524, 0.5985], ["Al", 0.506, 0.9638, 0.5037], ["Si", 0.2344, 0.2453, 0.9697], ["N", 0.7029, 0.1821, 0.1811], ["Si", 0.5289, 0.9316, 0.7667], ["N", 0.3828, 0.2273, 0.6263], ["Si", 0.634, 0.1691, 0.3174], ["N", 0.519, 0.2691, 0.059], ["N", 0.7624, 0.9082, 0.1118], ["N", 0.2286, 0.988, 0.5818], ["N", 0.0339, 0.4694, 0.1481], ["N", 0.1111, 0.916, 0.3625], ["N", 0.553, 0.378, 0.8505], ["N", 0.9669, 0.2387, 0.8401], ["N", 0.7947, 0.8306, 0.6933], ["N", 0.5806, 0.8392, 0.2019], ["Al", 0.7537, 0.5191, 0.7815], ["Al", 0.011, 0.309, 0.5715], ["Al", 0.267, 0.976, 0.3843], ["N", 0.8529, 0.0426, 0.7984], ["Si", 0.5073, 0.9669, 0.2131], ["Si", 0.4053, 0.3302, 0.1322], ["N", 0.3777, 0.8759, 0.4635], ["Si", 0.2922, 0.0925, 0.1594], ["N", 0.327, 0.454, 0.6963], ["N", 0.1854, 0.7853, 0.1672], ["N", 0.372, 0.6577, 0.2796], ["N", 0.5977, 0.759, 0.9629], ["N", 0.338, 0.3602, 0.9911], ["N", 0.1855, 0.8192, 0.9242], ["Al", 0.3616, 0.7206, 0.4194], ["Si", 0.0997, 0.7868, 0.0437], ["Si", 0.2889, 0.8404, 0.5893], ["Si", 0.7128, 0.995, 0.4109]]}, "structure_after_r2scan": {"lattice_angstrom": [[11.589, 0.019, -0.1], [0.019, 11.761, 0.032], [-0.1, 0.032, 11.329]], "sites_fractional": [["N", 0.8018, 0.4791, 0.2772], ["N", 0.9105, 0.0909, 0.0394], ["N", 0.2995, 0.1267, 0.429], ["Si", 0.8824, 0.4644, 0.1503], ["N", 0.652, 0.9037, 0.511], ["Si", 0.819, 0.6803, 0.4455], ["Al", 0.8675, 0.0804, 0.6482], ["Si", 0.4629, 0.2957, 0.9247], ["N", 0.8729, 0.2209, 0.5883], ["N", 0.5245, 0.2543, 0.3548], ["N", 0.1539, 0.0419, 0.1735], ["Al", 0.6397, 0.9093, 0.0033], ["Si", 0.0292, 0.3542, 0.0539], ["N", 0.0722, 0.437, 0.9348], ["Al", 0.8824, 0.6678, 0.9456], ["Si", 0.6714, 0.7912, 0.6089], ["N", 0.5534, 0.798, 0.7085], ["Al", 0.3552, 0.7865, 0.91], ["N", 0.3604, 0.3635, 0.4378], ["Si", 0.368, 0.2326, 0.3624], ["Al", 0.961, 0.9067, 0.4142], ["N", 0.8688, 0.8404, 0.9213], ["N", 0.8157, 0.578, 0.0749], ["N", 0.3298, 0.2271, 0.2143], ["N", 0.5754, 0.029, 0.3361], ["Al", 0.1731, 0.4276, 0.7743], ["N", 0.9481, 0.1585, 0.2526], ["N", 0.6875, 0.6609, 0.5337], ["Si", 0.0953, 0.5476, 0.0411], ["N", 0.6495, 0.9575, 0.8496], ["N", 0.5553, 0.5185, 0.3842], ["N", 0.1163, 0.0407, 0.7904], ["Al", 0.9483, 0.4039, 0.8166], ["Si", 0.1455, 0.7348, 0.7952], ["Si", 0.7497, 0.3032, 0.617], ["N", 0.3951, 0.7411, 0.0614], ["N", 0.3056, 0.1138, 0.0073], ["N", 0.2914, 0.6961, 0.5557], ["Si", 0.6273, 0.1715, 0.0551], ["Si", 0.8469, 0.1945, 0.1465], ["Si", 0.8568, 0.4489, 0.4225], ["Si", 0.7404, 0.845, 0.2393], ["Si", 0.0936, 0.1858, 0.785], ["N", 0.6349, 0.2269, 0.684], ["N", 0.6305, 0.5904, 0.7827], ["Al", 0.309, 0.5581, 0.9314], ["Si", 0.2946, 0.6883, 0.154], ["N", 0.493, 0.0249, 0.6512], ["N", 0.5917, 0.614, 0.1629], ["N", 0.1156, 0.2384, 0.0663], ["N", 0.8182, 0.935, 0.3319], ["N", 0.7738, 0.7097, 0.295], ["Si", 0.9305, 0.8234, 0.6303], ["N", 0.1957, 0.5961, 0.8081], ["Si", 0.1002, 0.0285, 0.6389], ["N", 0.8975, 0.5691, 0.8078], ["Al", 0.9753, 0.5797, 0.6541], ["Si", 0.8897, 0.9259, 0.0446], ["Si", 0.5607, 0.7013, 0.8294], ["Si", 0.0453, 0.1311, 0.1424], ["N", 0.0296, 0.6687, 0.0015], ["N", 0.4175, 0.6381, 0.8338], ["Si", 0.4995, 0.1628, 0.6966], ["N", 0.5431, 0.0377, 0.0619], ["N", 0.2384, 0.5777, 0.0706], ["N", 0.7327, 0.4118, 0.5134], ["Si", 0.4317, 0.0621, 0.9495], ["N", 0.7438, 0.138, 0.4193], ["N", 0.1192, 0.1806, 0.6145], ["N", 0.7796, 0.3692, 0.759], ["Si", 0.8633, 0.1475, 0.8974], ["Si", 0.6244, 0.5201, 0.5194], ["N", 0.3629, 0.985, 0.2316], ["N", 0.0321, 0.7365, 0.6955], ["Si", 0.2715, 0.1416, 0.5737], ["Si", 0.6679, 0.2917, 0.8206], ["N", 0.0385, 0.4273, 0.6775], ["Si", 0.5375, 0.7344, 0.0966], ["N", 0.2634, 0.8202, 0.7392], ["Si", 0.1177, 0.9044, 0.2189], ["N", 0.9716, 0.9724, 0.5858], ["Si", 0.7871, 0.9118, 0.8168], ["N", 0.0079, 0.8803, 0.1166], ["Al", 0.2323, 0.9468, 0.837], ["Si", 0.3915, 0.3774, 0.5884], ["Al", 0.506, 0.4969, 0.7602], ["N", 0.7197, 0.2014, 0.9347], ["N", 0.2015, 0.2689, 0.8279], ["N", 0.9032, 0.568, 0.4946], ["N", 0.4059, 0.9396, 0.8696], ["Si", 0.4845, 0.3947, 0.3608], ["N", 0.9027, 0.7868, 0.4913], ["N", 0.4702, 0.1661, 0.8505], ["N", 0.9561, 0.3449, 0.421], ["N", 0.8843, 0.3253, 0.0856], ["Al", 0.3074, 0.609, 0.6893], ["Si", 0.4903, 0.5671, 0.2558], ["N", 0.4402, 0.4353, 0.2196], ["Al", 0.8876, 0.2074, 0.4004], ["Si", 0.7381, 0.5982, 0.2018], ["N", 0.5171, 0.4612, 0.6038], ["Al", 0.507, 0.9647, 0.4989], ["Si", 0.2332, 0.2453, 0.9703], ["N", 0.7055, 0.18, 0.1839], ["Si", 0.5301, 0.9331, 0.7647], ["N", 0.383, 0.2289, 0.6285], ["Si", 0.635, 0.167, 0.3205], ["N", 0.5199, 0.2666, 0.0615], ["N", 0.7624, 0.9081, 0.1077], ["N", 0.2295, 0.9876, 0.5845], ["N", 0.031, 0.4694, 0.1503], ["N", 0.1127, 0.9168, 0.3663], ["N", 0.5528, 0.3783, 0.8533], ["N", 0.9648, 0.2373, 0.8384], ["N", 0.7949, 0.83, 0.6924], ["N", 0.5793, 0.8418, 0.1987], ["Al", 0.7586, 0.5222, 0.773], ["Al", 0.0107, 0.311, 0.5709], ["Al", 0.266, 0.9774, 0.3899], ["N", 0.8507, 0.042, 0.7969], ["Si", 0.5063, 0.9684, 0.2116], ["Si", 0.4061, 0.3269, 0.1327], ["N", 0.3779, 0.8758, 0.4653], ["Si", 0.2915, 0.0918, 0.1597], ["N", 0.3176, 0.4506, 0.6943], ["N", 0.1865, 0.7837, 0.1714], ["N", 0.3754, 0.6565, 0.28], ["N", 0.5931, 0.7634, 0.9616], ["N", 0.3378, 0.3565, 0.9907], ["N", 0.1815, 0.8197, 0.9263], ["Al", 0.3593, 0.7231, 0.4189], ["Si", 0.0974, 0.7844, 0.0464], ["Si", 0.2921, 0.8406, 0.5935], ["Si", 0.7135, 0.9926, 0.4105]]}, "run_times": ["r²SCAN and HSE06 on the channel's crystal in our DFT code (4 atoms): 11 s on 16 vCPUs (Intel Xeon).", "melt, quench and vibrations of the glass with PET-MAD, 6 runs (134 atoms): 1,958 to 2,978 s each on 4 vCPUs (AMD EPYC, Intel Xeon).", "r²SCAN relaxation of the glass in our DFT code, 6 runs (134 atoms): 81 to 222 s each on 16 vCPUs (AMD EPYC, Intel Xeon).", "levels of the glass in our DFT code, once with HSE06 and twice with dielectric-dependent PBE0, 6 runs (134 atoms): 205 to 304 s each on 16 vCPUs (AMD EPYC).", "melt and quench of the insulator on the channel with PET-MAD, 10 runs (317 atoms): 1,089 to 10,343 s each on 16 vCPUs (AMD EPYC, Intel Xeon).", "r²SCAN relaxation of the stack in our DFT code, 10 runs (407 atoms): 292 to 1,102 s each on 16 vCPUs (AMD EPYC, Intel Xeon)."]}